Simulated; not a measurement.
{"formula": "BaCa(BO3)F", "space_group": "Cm", "property": "infrared spectrum", "method": {"name": "r²SCAN, from the harmonic vibrations at Γ and the Born charges", "program": "dft", "known_error": "In our tests of r²SCAN on 200 measured infrared and Raman lines of 41 crystals, half of the frequencies were within 1.6% and nine in ten within 7%, soft ones worst, but no intensity was compared with a measurement."}, "notes": ["By symmetry, the optical modes are 32A′ + 28A″, seen in both Raman and infrared spectra.", "Only a few kinds of bond are examined in naming a mode's motion, so it may also stretch others.", "The lines are at their harmonic, transverse frequencies. Stability away from Γ wasn't calculated. Intensities are areas, averaged over directions and for a mole of the formula as it's written. A relative one has the largest as 100. Brackets give the direction of the field that is absorbed. Only the main shares of the kinetic energy are given.", "The remaining notes are on the crystal's structure and ground state.", "The gap in r²SCAN is typically 20 to 30% too narrow, by our tests."], "caution": "Some of these results are doubtful; see the notes after them.", "values": {"infrared_active_lines": 60, "strongest_line_cm-1": 1222, "its_intensity_km_per_mol": 1066, "total_intensity_km_per_mol": 4320, "highest_polar_longitudinal_frequency_cm-1": 1324, "lines": [{"frequency_cm-1": 44, "symmetry": "A″ (∥ b)", "relative_intensity": 0, "raman_active": true, "kinetic_energy": "Ba 79%, F 18%"}, {"frequency_cm-1": 64, "symmetry": "A″ (∥ b)", "relative_intensity": 0, "raman_active": true, "kinetic_energy": "Ba 84%"}, {"frequency_cm-1": 70, "symmetry": "A′ (⊥ b)", "relative_intensity": 1, "raman_active": true, "kinetic_energy": "Ba 86%"}, {"frequency_cm-1": 74, "symmetry": "A′ (⊥ b)", "relative_intensity": 2, "raman_active": true, "kinetic_energy": "Ba 64%, F 17%"}, {"frequency_cm-1": 86, "symmetry": "A″ (∥ b)", "relative_intensity": 5, "raman_active": true, "kinetic_energy": "Ba 65%, F 24%"}, {"frequency_cm-1": 98, "symmetry": "A′ (⊥ b)", "relative_intensity": 2, "raman_active": true, "kinetic_energy": "Ba 68%, F 17%"}, {"frequency_cm-1": 100, "symmetry": "A″ (∥ b)", "relative_intensity": 4, "raman_active": true, "kinetic_energy": "Ba 47%, F 33%"}, {"frequency_cm-1": 105, "symmetry": "A′ (⊥ b)", "relative_intensity": 9, "raman_active": true, "kinetic_energy": "Ba 53%, O 22%"}, {"frequency_cm-1": 112, "symmetry": "A′ (⊥ b)", "relative_intensity": 2, "raman_active": true, "kinetic_energy": "F 49%, Ba 33%"}, {"frequency_cm-1": 118, "symmetry": "A″ (∥ b)", "relative_intensity": 0, "raman_active": true, "kinetic_energy": "F 51%, Ca 21%, O 19%"}, {"frequency_cm-1": 120, "symmetry": "A′ (⊥ b)", "relative_intensity": 2, "raman_active": true, "kinetic_energy": "O 33%, Ca 29%, F 27%"}, {"frequency_cm-1": 124, "symmetry": "A′ (⊥ b)", "relative_intensity": 8, "raman_active": true, "kinetic_energy": "Ba 31%, O 28%, F 24%"}, {"frequency_cm-1": 130, "symmetry": "A″ (∥ b)", "relative_intensity": 0, "raman_active": true, "kinetic_energy": "O 49%, F 17%"}, {"frequency_cm-1": 138, "symmetry": "A″ (∥ b)", "relative_intensity": 0, "raman_active": true, "kinetic_energy": "F 39%, O 26%, Ca 24%"}, {"frequency_cm-1": 143, "symmetry": "A′ (⊥ b)", "relative_intensity": 3, "raman_active": true, "kinetic_energy": "O 47%, Ba 19%, F 17%"}, {"frequency_cm-1": 150, "symmetry": "A″ (∥ b)", "relative_intensity": 1, "raman_active": true, "kinetic_energy": "F 56%, O 30%"}, {"frequency_cm-1": 151, "symmetry": "A′ (⊥ b)", "relative_intensity": 1, "raman_active": true, "kinetic_energy": "F 61%, O 16%"}, {"frequency_cm-1": 154, "symmetry": "A″ (∥ b)", "relative_intensity": 0, "raman_active": true, "kinetic_energy": "O 51%, F 27%"}, {"frequency_cm-1": 162, "symmetry": "A″ (∥ b)", "relative_intensity": 0, "raman_active": true, "kinetic_energy": "O 61%, Ca 18%"}, {"frequency_cm-1": 174, "symmetry": "A′ (⊥ b)", "relative_intensity": 1, "raman_active": true, "kinetic_energy": "O 37%, F 36%, Ca 21%"}, {"frequency_cm-1": 180, "symmetry": "A″ (∥ b)", "relative_intensity": 0, "raman_active": true, "kinetic_energy": "O 82%", "motion": "turns BO₃ groups"}, {"frequency_cm-1": 182, "symmetry": "A″ (∥ b)", "relative_intensity": 0, "raman_active": true, "kinetic_energy": "O 83%", "motion": "turns BO₃ groups"}, {"frequency_cm-1": 189, "symmetry": "A′ (⊥ b)", "relative_intensity": 0, "raman_active": true, "kinetic_energy": "O 88%", "motion": "turns BO₃ groups"}, {"frequency_cm-1": 191, "symmetry": "A′ (⊥ b)", "relative_intensity": 7, "raman_active": true, "kinetic_energy": "Ca 37%, O 36%, F 17%"}, {"frequency_cm-1": 202, "symmetry": "A′ (⊥ b)", "relative_intensity": 0, "raman_active": true, "kinetic_energy": "O 60%, Ca 28%", "motion": "turns BO₃ groups"}, {"frequency_cm-1": 208, "symmetry": "A′ (⊥ b)", "relative_intensity": 4, "raman_active": true, "kinetic_energy": "O 59%, Ca 17%, F 17%"}, {"frequency_cm-1": 209, "symmetry": "A″ (∥ b)", "relative_intensity": 0, "raman_active": true, "kinetic_energy": "O 65%, Ca 23%", "motion": "turns BO₃ groups"}, {"frequency_cm-1": 243, "symmetry": "A′ (⊥ b)", "relative_intensity": 2, "raman_active": true, "kinetic_energy": "Ca 38%, O 27%, F 24%"}, {"frequency_cm-1": 254, "symmetry": "A″ (∥ b)", "relative_intensity": 0, "raman_active": true, "kinetic_energy": "Ca 46%, O 33%"}, {"frequency_cm-1": 262, "symmetry": "A′ (⊥ b)", "relative_intensity": 4, "raman_active": true, "kinetic_energy": "O 48%, Ca 41%"}, {"frequency_cm-1": 269, "symmetry": "A′ (⊥ b)", "relative_intensity": 0, "raman_active": true, "kinetic_energy": "O 43%, Ca 41%"}, {"frequency_cm-1": 271, "symmetry": "A″ (∥ b)", "relative_intensity": 17, "raman_active": true, "kinetic_energy": "O 62%, Ca 30%"}, {"frequency_cm-1": 285, "symmetry": "A′ (⊥ b)", "relative_intensity": 5, "raman_active": true, "kinetic_energy": "O 67%, Ca 20%"}, {"frequency_cm-1": 289, "symmetry": "A″ (∥ b)", "relative_intensity": 11, "raman_active": true, "kinetic_energy": "O 53%, Ca 33%", "motion": "shifts BO₃ groups"}, {"frequency_cm-1": 293, "symmetry": "A″ (∥ b)", "relative_intensity": 3, "raman_active": true, "kinetic_energy": "O 48%, Ca 38%"}, {"frequency_cm-1": 295, "symmetry": "A′ (⊥ b)", "relative_intensity": 14, "raman_active": true, "kinetic_energy": "O 58%, Ca 35%"}, {"frequency_cm-1": 297, "symmetry": "A″ (∥ b)", "relative_intensity": 0, "raman_active": true, "kinetic_energy": "O 54%, Ca 39%"}, {"frequency_cm-1": 317, "symmetry": "A″ (∥ b)", "relative_intensity": 8, "raman_active": true, "kinetic_energy": "O 56%, Ca 38%"}, {"frequency_cm-1": 343, "symmetry": "A′ (⊥ b)", "relative_intensity": 10, "raman_active": true, "kinetic_energy": "O 65%, Ca 31%"}, {"frequency_cm-1": 434, "symmetry": "A′ (⊥ b)", "relative_intensity": 7, "raman_active": true, "kinetic_energy": "F 71%, Ca 28%"}, {"frequency_cm-1": 454, "symmetry": "A″ (∥ b)", "relative_intensity": 0, "raman_active": true, "kinetic_energy": "F 71%, Ca 29%"}, {"frequency_cm-1": 455, "symmetry": "A′ (⊥ b)", "relative_intensity": 14, "raman_active": true, "kinetic_energy": "F 71%, Ca 29%"}, {"frequency_cm-1": 585, "symmetry": "A′ (⊥ b)", "relative_intensity": 0, "raman_active": true, "kinetic_energy": "O 89%", "motion": "bends BO₃ groups"}, {"frequency_cm-1": 595, "symmetry": "A″ (∥ b)", "relative_intensity": 0, "raman_active": true, "kinetic_energy": "O 92%", "motion": "bends BO₃ groups"}, {"frequency_cm-1": 603, "symmetry": "A″ (∥ b)", "relative_intensity": 1, "raman_active": true, "kinetic_energy": "O 90%", "motion": "bends BO₃ groups"}, {"frequency_cm-1": 611, "symmetry": "A′ (⊥ b)", "relative_intensity": 0, "raman_active": true, "kinetic_energy": "O 94%", "motion": "bends BO₃ groups"}, {"frequency_cm-1": 613, "symmetry": "A′ (⊥ b)", "relative_intensity": 3, "raman_active": true, "kinetic_energy": "O 94%", "motion": "bends BO₃ groups"}, {"frequency_cm-1": 633, "symmetry": "A″ (∥ b)", "relative_intensity": 0, "raman_active": true, "kinetic_energy": "O 96%", "motion": "bends BO₃ groups"}, {"frequency_cm-1": 741, "symmetry": "A″ (∥ b)", "relative_intensity": 0, "raman_active": true, "kinetic_energy": "B 79%, O 21%", "motion": "bends BO₃ groups"}, {"frequency_cm-1": 741, "symmetry": "A′ (⊥ b)", "relative_intensity": 6, "raman_active": true, "kinetic_energy": "B 79%, O 21%", "motion": "bends BO₃ groups"}, {"frequency_cm-1": 765, "symmetry": "A′ (⊥ b)", "relative_intensity": 3, "raman_active": true, "kinetic_energy": "B 82%, O 18%", "motion": "bends BO₃ groups"}, {"frequency_cm-1": 900, "symmetry": "A″ (∥ b)", "relative_intensity": 0, "raman_active": true, "kinetic_energy": "O 100%", "motion": "stretches B–O symmetrically"}, {"frequency_cm-1": 908, "symmetry": "A′ (⊥ b)", "relative_intensity": 0, "raman_active": true, "kinetic_energy": "O 100%", "motion": "stretches B–O symmetrically"}, {"frequency_cm-1": 944, "symmetry": "A′ (⊥ b)", "relative_intensity": 0, "raman_active": true, "kinetic_energy": "O 99%", "motion": "stretches B–O symmetrically"}, {"frequency_cm-1": 1222, "symmetry": "A″ (∥ b)", "relative_intensity": 100, "raman_active": true, "kinetic_energy": "B 77%, O 23%", "motion": "stretches B–O antisymmetrically"}, {"frequency_cm-1": 1224, "symmetry": "A′ (⊥ b)", "relative_intensity": 86, "raman_active": true, "kinetic_energy": "B 76%, O 24%", "motion": "stretches B–O antisymmetrically"}, {"frequency_cm-1": 1254, "symmetry": "A′ (⊥ b)", "relative_intensity": 14, "raman_active": true, "kinetic_energy": "B 74%, O 26%", "motion": "stretches B–O antisymmetrically"}, {"frequency_cm-1": 1260, "symmetry": "A″ (∥ b)", "relative_intensity": 20, "raman_active": true, "kinetic_energy": "B 74%, O 26%", "motion": "stretches B–O antisymmetrically"}, {"frequency_cm-1": 1280, "symmetry": "A′ (⊥ b)", "relative_intensity": 19, "raman_active": true, "kinetic_energy": "B 73%, O 26%", "motion": "stretches B–O antisymmetrically"}, {"frequency_cm-1": 1293, "symmetry": "A″ (∥ b)", "relative_intensity": 0, "raman_active": true, "kinetic_energy": "B 72%, O 27%", "motion": "stretches B–O antisymmetrically"}]}, "structure": {"cell": {"a": 8.765, "b": 15.895, "c": 4.416, "beta": 90.7}, "sites": [["Ba", "2a", 0, 0, 0], ["Ba", "4b", 0.0787, 0.3493, 0.9376], ["Ca", "2a", 0.3355, 0, 0.4915], ["Ca", "4b", 0.4087, 0.3056, 0.438], ["B", "2a", 0.7094, 0, 0.4642], ["B", "4b", 0.2192, 0.1629, 0.4529], ["O", "2a", 0.5911, 0, 0.6681], ["O", "4b", 0.1203, 0.0951, 0.4675], ["O", "4b", 0.1611, 0.244, 0.4469], ["O", "4b", 0.2696, 0.4252, 0.3634], ["O", "4b", 0.3756, 0.1508, 0.445], ["F", "2a", 0.3102, 0, 0.9904], ["F", "4b", 0.4001, 0.3069, 0.9365]], "relaxed_in": "r²SCAN", "starting_structure": "a calculated one from the Alexandria database"}, "ground_state": {"method": "r²SCAN", "program": "dft", "energy_above_hull_meV_per_atom": 7, "magnetic_order": "none"}, "notes_on_the_results": {"notes": ["The second strongest line, at 1224 cm⁻¹, is 86% as strong as the strongest, so a small error could make them change places.", "The Born charges, as means over directions and each element's atoms, are 2.66 for Ba, 2.35 for Ca, 1.92 for B, −1.88 for O and −1.29 for F. A line's dipole needn't follow from the mean Born charges, since their principal values run from 0.21 to 2.84 for B, from −2.65 to −1.20 for O and from −1.63 to −0.93 for F."]}, "run_times": {"this_property": ["r²SCAN DFPT Γ-point phonons, permittivity and Born charges with their ground state (21 atoms, 32 k-points, further k-points of its own for the field's response): 55 s on 16 vCPUs (AMD EPYC)."]}}